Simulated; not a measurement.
{"formula": "HgCdTeSe", "space_group": "R3m", "property": "point defect", "of": {"defect": "Hg on Cd's site"}, "method": {"name": "r²SCAN+rVV10 supercell at one k-point, searched from several starting structures in PBEsol, corrected for its size, and set against HSE06's band edges", "program": "VASP 6.6.1, with our DFT code for the band edges and the permittivity, and pydefect 0.10.1 for the correction", "known_error": "This sort of defect wasn't checked systematically, but donors' levels deeper than 0.1 eV were 0.4 eV from measured ones on average, and anion vacancies' 0.6 eV; formation energies were 0.5 eV off for Schottky and Frenkel pairs, nearly all in halides, and a like calculation of neutral oxygen vacancies was 0.8 eV off; those tests had no host whose gap r²SCAN closes."}, "notes": ["An electron that might trap itself beside it wasn't sought. Only the nearest neighbours are listed, so longer bonds may be left out."], "caution": "Some of these results are doubtful; see the notes after them.", "structure": {"cell": {"a": 4.474, "c": 21.856}, "sites": [["Hg", "3a", 0, 0, 0], ["Cd", "3a", 0, 0, 0.4892], ["Te", "3a", 0, 0, 0.6189], ["Se", "3a", 0, 0, 0.122]], "relaxed_in": "r²SCAN+rVV10", "starting_structure": "a calculated one from the Alexandria database"}, "values": {"host_band_gap_eV": 0.4, "stable_charges": [0], "transition_levels": [], "formation_energy_with_fermi_level_at_valence_band_top_eV": {"0": -0.04}, "formation_energy_with_fermi_level_in_mid_gap_eV": -0.04, "growth_for_these_energies": {"favours_the_defect": "most", "chemical_potentials_from_elements_at_0_K_eV": {"Hg": 0.0, "Cd": -0.95}, "in_equilibrium_with": ["the phases into which the crystal would decompose, in its place", "solid CdSe from the Materials Project", "solid HgSe from the Materials Project"]}, "opposite_growth": {"chemical_potentials_from_elements_at_0_K_eV": {"Hg": 0.0, "Cd": -0.71}, "in_equilibrium_with": ["the phases into which the crystal would decompose, in its place", "solid HgTe from the Materials Project", "solid CdTe from the Materials Project"], "adds_to_formation_energy_eV": 0.23}}, "ground_state": {"method": "r²SCAN+rVV10", "program": "our DFT code", "energy_above_hull_meV_per_atom": 41, "magnetic_order": "none"}, "notes_on_the_results": {"notes": ["Charges from +2 to −2 were calculated, in a supercell of 48 atoms whose images lie 11.8 Å apart. There, at one mean-value k-point, away from Γ, VASP relaxed 17 defect structures with PBEsol, and then, with r²SCAN+rVV10, the best at each charge that the defect held. A relaxation stops, often at its first step in the second functional, once it is predicted to gain under 4 meV more in the first or 8 meV in the second, and that gain is counted. One that runs out of steps may have up to 50 meV left. The size correction (after Kumagai and Oba) uses a static permittivity of 13.4 to 15.1 by axis, from our DFT code's perturbation theory with r²SCAN. That functional gives this crystal next to no gap, so the permittivity is a rough one, from a coarse k-mesh that avoids the points of high symmetry.", "Aligned by the mean electrostatic potential, HSE06's valence-band top lies 0.19 eV below r²SCAN+rVV10's, and its conduction-band bottom 0.21 eV above r²SCAN+rVV10's, whose gap is 0.00 eV with the supercell's settings. Since its bands meet or nearly do, r²SCAN+rVV10's edges needn't be the same states as HSE06's, so whatever rests on them is rough. Spin–orbit coupling is left out, and may narrow that gap by up to a few tenths of an eV. Unless it is said below, a deep level stays put while those edges move, so its depth changes by that edge's shift.", "The defect is neutral at every Fermi level, with no level in the gap.", "At a charge of 0, it has 3 Se at 2.70 to 2.73 Å and 1 Te at 2.82 Å, where Cd had 3 Se at 2.69 Å and 1 Te at 2.83 Å.", "These energies put the crystal 41 meV per atom above its competing phases of other formulas, so it is taken as level with them, which narrows the chemical potentials' range or fixes them.", "With the Fermi level at the valence-band top, the formation energy is 1.79 eV at a charge of +2. By these runs that charge is never stable, and in a larger cell the defect may not keep it.", "When neutral it costs about nothing, so it mixes freely with the host.", "The remaining notes are on the crystal's structure and ground state.", "The ground state's bands, in r²SCAN+rVV10, touch or overlap only slightly, and that functional can close a real gap."]}, "run_times": {"this_property": ["Our DFT code, r²SCAN single point, 2 runs (4 atoms): 7 s (108 k-points) and 29 s (1,728 k-points) on 4 vCPUs (AMD EPYC).", "Our DFT code, r²SCAN single point with band energies, 2 runs (4 atoms, 392 k-points): 11 s (bands at 3 k-points) and 26 s (bands at 180 k-points) on 4 vCPUs (AMD EPYC).", "Our DFT code, r²SCAN single point with band energies (4 atoms, 392 k-points, bands at 663 k-points): 16 s on 16 vCPUs (AMD EPYC).", "Our DFT code, HSE06 single point (4 atoms, 108 k-points): 21 s on 16 vCPUs (AMD EPYC).", "Our DFT code, HSE06 single point with band energies (4 atoms, 108 k-points, bands at 3 k-points): 17 s on 16 vCPUs (Intel Xeon 6975P-C).", "Our DFT code, r²SCAN single point with band energies (4 atoms, 196 k-points, bands at 4 k-points): 5 s on 4 vCPUs (Intel Xeon 6975P-C).", "Our DFT code, r²SCAN DFPT permittivity and Born charges with their ground state (4 atoms, 64 k-points): 6.3 min on 4 vCPUs (Intel Xeon Platinum 8124M).", "Our DFT code, r²SCAN DFPT Γ-point phonons with their ground state (4 atoms, 64 k-points): 31 s on one H100 GPU.", "pydefect, finite-size charge corrections, 14 runs: 2 to 3 s each on 4 vCPUs, summing to 33 s.", "Its runs, timed or not, include those on the perfect crystal, and any on an element, but not those behind its hull of competing phases."]}}